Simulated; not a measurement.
{"material": "amorphous SiO₂/largely crystalline HfO₂ with an oxide layer of 50% Tm and 50% Y", "family": "dipole layers between amorphous silica and largely crystalline hafnia", "design": {"dopant": "Y", "codopant": "Tm", "share": 50}, "added_cations_1e14_per_cm2": {"Tm": 3.63, "Y": 3.63}, "method": "Learned potentials made this structure. NEP89 quenched the two films, and PET-MAD relaxed them, and then, with every mass set to 25 u, melted the middle of the stack at 5000 K, held it at 3200 K for 4.5 ps, cooled it to 1400 K in 9 ps and then to 100 K, and relaxed it. r²SCAN in our DFT code at 500 eV (PAW, Γ point, dipole correction) then relaxed it for up to 12 steps, towards 0.12 eV/Å. Atoms tagged 0 stayed where the potentials put them, and those tagged 2 moved as one body. The undoped stacks' and crystalline oxides' values were calculated beforehand in our DFT code, with the same PAW files. A threshold shift is the vacuum step of a blank, which is the same stack with a layer of HfO₂, less this stack's. The learned potential is poor for open 4f shells, so it melted Lu in place of Tm, and only the DFT relaxation tells the two apart. There Tm is trivalent, with its 4f electrons held in the core, so their levels are left out of the gap.", "check_against_measurements": "This method missed its check: for six elements, differences between mean shifts were 0.32 V off, where 0.25 was allowed and predicting no change gives 0.44. That supports a large change's direction, and not its size. The other quantities are unchecked. No measured shift was compared for Tm. Measured with Y alone, in other stacks: −0.14 V for 0.1 nm of its oxide, and −0.22 V for 0.7 nm (Zheng et al., IEEE Transactions on Electron Devices, 2022).", "limits": "There is no silicon channel, gate metal or fixed charge, and the layer was put at the interface by hand. The potentials have no explicit long-range electrostatics. PET-MAD's energies favour large dipoles more than r²SCAN's do, so it probably exaggerates differences between layers. The slab's free faces can set its gap. The melt's height is fixed by an assumed volume for each oxide, which the added thickness mostly repeats.", "note": "This is one small glass. Its step scatters from glass to glass by 0.6 to 1.2 V, depending on the layer, so only the mean of many is a prediction. A state's shares are as our DFT code divides it among the atoms, and another division would give other shares.", "caution": "Some of these results are doubtful; see the notes after them.", "zero_of_the_shifts": "The blank only adds HfO₂ to HfO₂, which should shift nothing, yet its vacuum step lies 0.26 ± 0.05 V from that of the stack with no layer, for an unknown cause. So the zero of these shifts is unsure by about that much, and those from the blank were mostly more negative than the measured ones.", "threshold_shift_of_all_cells_V": {"mean": -0.305, "standard_error": 0.077, "cells": 127, "mean_from_the_stack_with_no_layer": -0.043}, "r2SCAN": {"vacuum_step_hafnia_less_silica_eV": -1.468, "slab_gap_eV": 4.086, "highest_filled_state_shares": {"O": 0.94, "Si": 0.0, "Hf": 0.03, "Tm": 0.01, "Y": 0.02}, "lowest_empty_state_shares": {"O": 0.4, "Si": 0.0, "Hf": 0.6, "Tm": 0.0, "Y": 0.0}, "threshold_shift_V": -0.103, "largest_force_left_eV_per_angstrom": 0.218, "dopants": {"Tm": {"effective_coordination_number": 5.92, "oxygen_bond_angstrom": 2.244, "share_of_its_oxygens_on_Si": 0.14, "share_of_its_oxygens_on_Hf": 0.9}, "Y": {"effective_coordination_number": 4.99, "oxygen_bond_angstrom": 2.252, "share_of_its_oxygens_on_Si": 0.32, "share_of_its_oxygens_on_Hf": 0.74}}, "Si_O_Si_bridges": 44, "oxygens_on_one_Si": 8, "O_O_bonds": 0}, "structure_from_the_learned_potentials": {"cell_angstrom": [10.5, 10.5, 29.0], "elements": "O Si Si O O Si Si O O Si O O O O O O Si Si O O O O O Si O O O O O Si O O Si Si Si O O O O O Si O Si O O Si O Si O O O O O O Si Si Si O Si O Si O O O O O Si Si Si O O O O O O O Hf O O Hf Hf O Hf O Hf O O Hf O O O Hf O O Hf O Hf O O Hf O O O O Hf O O O Hf Hf O O O Hf O Hf O Hf O O O Hf O Hf O Hf O O O Hf O O Hf O O Hf O Hf O O O Hf O O Tm Tm O O O O Y O O O Y Tm O Tm Y O Y O O O", "tags": "01110110100100100000110011110000010110001101001101000110001101001101100012212112121121211212222111121122221221122221211121122112121112212211212211111111111111111111", "positions_angstrom": [[3.617, 1.126, 7.276], [1.647, 1.16, 10.611], [9.591, 2.169, 14.366], [8.313, 1.204, 10.334], [2.63, 7.328, 5.45], [6.596, 4.81, 10.896], [2.505, 3.766, 12.059], [6.095, 4.151, 5.687], [7.068, 7.844, 18.342], [1.507, 3.139, 6.072], [9.418, 0.23, 5.903], [1.792, 7.765, 9.918], [2.141, 4.634, 5.833], [0.182, 6.115, 5.895], [6.137, 3.424, 10.128], [10.441, 2.784, 5.74], [6.279, 2.517, 5.877], [1.749, 6.162, 6.226], [7.219, 9.412, 6.755], [8.988, 1.961, 7.826], [1.927, 10.172, 11.212], [0.502, 1.341, 14.467], [2.459, 2.173, 5.176], [8.832, 9.543, 6.856], [6.389, 4.223, 12.485], [4.235, 8.469, 10.918], [8.158, 5.16, 10.586], [3.45, 9.761, 13.189], [9.32, 8.074, 6.46], [2.61, 7.685, 8.545], [4.846, 8.746, 6.216], [6.202, 2.205, 7.476], [6.778, 5.261, 6.677], [7.9, 1.107, 11.945], [9.443, 6.507, 6.831], [0.305, 1.111, 9.718], [4.778, 2.275, 14.114], [1.699, 2.822, 7.667], [9.465, 6.393, 8.463], [7.808, 2.2, 5.425], [1.543, 6.636, 11.105], [5.764, 6.211, 10.64], [3.26, 8.761, 5.993], [8.411, 7.792, 10.602], [5.09, 1.649, 5.16], [9.194, 1.832, 6.202], [2.924, 1.507, 9.689], [2.964, 9.025, 11.884], [9.324, 9.931, 8.355], [10.438, 6.374, 11.052], [3.969, 6.852, 8.859], [2.619, 8.9, 7.471], [6.53, 4.688, 8.177], [1.976, 7.698, 12.296], [5.362, 2.784, 12.684], [3.077, 2.262, 8.303], [6.088, 8.315, 7.122], [6.265, 6.781, 6.632], [9.072, 6.455, 10.069], [1.584, 2.444, 11.625], [3.602, 1.123, 5.645], [2.162, 4.063, 13.574], [8.343, 5.433, 6.332], [1.749, 6.509, 7.833], [6.352, 1.618, 12.118], [8.174, 10.132, 12.459], [5.746, 3.326, 8.554], [9.325, 0.925, 9.082], [5.08, 7.497, 9.872], [5.972, 8.356, 8.755], [3.092, 10.142, 5.143], [4.138, 3.494, 8.403], [9.376, 9.436, 19.814], [0.233, 7.886, 21.834], [0.282, 9.637, 23.789], [6.446, 9.783, 20.084], [1.648, 9.636, 22.314], [3.444, 5.254, 16.301], [6.558, 0.822, 17.883], [6.896, 2.629, 22.332], [7.878, 9.728, 18.468], [5.485, 0.884, 21.844], [7.984, 6.021, 18.475], [3.818, 0.572, 18.653], [9.488, 4.38, 23.424], [1.606, 4.226, 18.131], [8.34, 9.633, 23.854], [0.292, 4.52, 19.659], [1.288, 8.193, 18.027], [8.008, 4.379, 22.046], [8.529, 6.0, 16.546], [6.896, 6.13, 22.332], [3.083, 9.634, 23.848], [8.342, 6.133, 23.854], [1.647, 2.635, 22.311], [1.09, 2.575, 20.081], [0.348, 7.97, 19.739], [9.141, 4.048, 18.69], [9.751, 3.698, 14.878], [6.9, 9.631, 22.328], [1.457, 9.684, 20.242], [0.897, 6.261, 16.078], [5.526, 2.629, 23.804], [5.481, 4.379, 21.846], [1.646, 6.136, 22.314], [2.762, 7.886, 22.03], [4.704, 3.08, 17.837], [8.011, 7.881, 22.04], [9.486, 7.882, 23.424], [5.305, 4.249, 19.712], [6.544, 4.686, 18.044], [5.482, 7.875, 21.845], [8.341, 2.629, 23.857], [9.488, 0.882, 23.423], [5.527, 6.128, 23.805], [10.211, 10.395, 15.978], [0.231, 4.384, 21.832], [5.42, 1.102, 19.717], [6.652, 3.266, 15.796], [4.077, 10.333, 16.017], [0.284, 2.635, 23.79], [2.725, 2.439, 18.387], [6.702, 2.631, 20.11], [4.23, 4.383, 23.426], [5.526, 9.632, 23.795], [9.796, 7.28, 15.69], [1.512, 6.199, 20.123], [2.765, 0.883, 22.028], [2.81, 2.293, 16.29], [4.23, 7.882, 23.426], [9.048, 6.687, 13.909], [6.131, 5.895, 15.088], [0.172, 0.685, 19.686], [2.761, 4.388, 22.03], [0.282, 6.133, 23.79], [2.819, 9.708, 17.492], [0.236, 0.889, 21.832], [4.231, 0.882, 23.424], [1.603, 9.845, 15.859], [3.967, 2.7, 20.117], [8.013, 0.882, 22.037], [5.344, 4.773, 16.382], [3.084, 2.634, 23.841], [3.084, 6.136, 23.845], [2.562, 6.385, 17.884], [5.323, 7.66, 19.617], [8.793, 2.145, 12.932], [4.054, 3.274, 11.832], [9.604, 6.382, 19.55], [9.192, 0.935, 18.295], [7.829, 4.918, 14.357], [9.141, 8.944, 16.996], [9.957, 9.067, 14.565], [6.685, 5.975, 20.224], [7.969, 2.631, 17.514], [5.084, 1.64, 16.203], [4.182, 5.784, 19.228], [2.694, 0.646, 14.541], [1.577, 4.2, 15.565], [8.791, 1.385, 15.601], [9.334, 8.382, 12.484], [2.262, 5.174, 11.173], [1.354, 0.808, 18.072], [3.906, 8.156, 18.102]]}, "structure_after_r2SCAN": {"cell_angstrom": [10.5, 10.5, 29.0], "elements": "O Si Si O O Si Si O O Si O O O O O O Si Si O O O O O Si O O O O O Si O O Si Si Si O O O O O Si O Si O O Si O Si O O O O O O Si Si Si O Si O Si O O O O O Si Si Si O O O O O O O Hf O O Hf Hf O Hf O Hf O O Hf O O O Hf O O Hf O Hf O O Hf O O O O Hf O O O Hf Hf O O O Hf O Hf O Hf O O O Hf O Hf O Hf O O O Hf O O Hf O O Hf O Hf O O O Hf O O Tm Tm O O O O Y O O O Y Tm O Tm Y O Y O O O", "tags": "01110110100100100000110011110000010110001101001101000110001101001101100012212112121121211212222111121122221221122221211121122112121112212211212211111111111111111111", "positions_angstrom": [[3.617, 1.126, 7.276], [1.656, 1.148, 10.572], [9.745, 2.414, 14.124], [8.317, 1.274, 10.249], [2.63, 7.328, 5.45], [6.636, 4.869, 10.844], [2.625, 3.757, 11.95], [6.095, 4.151, 5.687], [7.534, 8.15, 18.095], [1.507, 3.139, 6.072], [9.418, 0.23, 5.903], [1.79, 7.784, 9.909], [2.141, 4.634, 5.833], [0.182, 6.115, 5.895], [6.188, 3.455, 10.114], [10.441, 2.784, 5.74], [6.279, 2.517, 5.877], [1.749, 6.162, 6.226], [7.219, 9.412, 6.755], [8.988, 1.961, 7.826], [1.846, 10.151, 11.201], [0.682, 1.645, 14.211], [2.459, 2.173, 5.176], [8.832, 9.543, 6.856], [6.425, 4.336, 12.435], [4.229, 8.499, 10.895], [8.195, 5.225, 10.586], [3.486, 9.903, 13.101], [9.32, 8.074, 6.46], [2.61, 7.685, 8.545], [4.846, 8.746, 6.216], [6.202, 2.205, 7.476], [6.778, 5.261, 6.677], [8.073, 1.28, 11.875], [9.443, 6.507, 6.831], [0.315, 1.109, 9.694], [4.915, 2.384, 13.99], [1.699, 2.822, 7.667], [9.465, 6.393, 8.463], [7.808, 2.2, 5.425], [1.61, 6.628, 11.083], [5.787, 6.253, 10.608], [3.26, 8.761, 5.993], [8.587, 7.859, 10.59], [5.09, 1.649, 5.16], [9.194, 1.832, 6.202], [2.948, 1.431, 9.652], [2.974, 9.067, 11.874], [9.324, 9.931, 8.355], [10.537, 6.281, 10.99], [3.969, 6.852, 8.859], [2.619, 8.9, 7.471], [6.53, 4.688, 8.177], [2.017, 7.708, 12.277], [5.496, 2.88, 12.573], [3.077, 2.262, 8.303], [6.088, 8.315, 7.122], [6.265, 6.781, 6.632], [9.154, 6.478, 10.073], [1.657, 2.478, 11.521], [3.602, 1.123, 5.645], [2.344, 3.969, 13.486], [8.343, 5.433, 6.332], [1.749, 6.509, 7.833], [6.518, 1.712, 12.095], [8.492, 10.366, 12.45], [5.746, 3.326, 8.554], [9.341, 0.93, 9.051], [5.074, 7.521, 9.861], [5.972, 8.356, 8.755], [3.092, 10.142, 5.143], [4.138, 3.494, 8.403], [9.802, 9.8, 19.51], [0.661, 8.244, 21.572], [0.709, 9.995, 23.527], [6.89, 10.112, 19.803], [2.075, 9.993, 22.052], [3.789, 5.533, 15.934], [7.082, 1.205, 17.644], [7.324, 2.986, 22.071], [8.335, 10.05, 18.156], [5.913, 1.241, 21.582], [8.439, 6.296, 18.245], [4.392, 0.964, 18.293], [9.916, 4.737, 23.163], [2.12, 4.605, 17.933], [8.768, 9.991, 23.592], [0.76, 4.875, 19.412], [1.653, 8.544, 17.729], [8.435, 4.736, 21.784], [8.948, 6.255, 16.339], [7.324, 6.487, 22.07], [3.511, 9.991, 23.587], [8.77, 6.49, 23.592], [2.075, 2.992, 22.05], [1.539, 2.948, 19.868], [0.783, 8.314, 19.464], [9.71, 4.318, 18.38], [9.818, 3.872, 14.855], [7.327, 9.988, 22.066], [1.859, 10.021, 19.993], [1.293, 6.519, 15.897], [5.954, 2.986, 23.543], [5.908, 4.736, 21.584], [2.074, 6.493, 22.052], [3.19, 8.243, 21.768], [5.144, 3.435, 17.66], [8.439, 8.238, 21.779], [9.914, 8.239, 23.162], [5.828, 4.56, 19.448], [7.181, 4.8, 17.859], [5.91, 8.232, 21.584], [8.769, 2.986, 23.596], [9.916, 1.24, 23.161], [5.955, 6.485, 23.543], [10.46, 10.668, 15.651], [0.659, 4.742, 21.571], [5.92, 1.447, 19.453], [6.873, 3.661, 15.537], [4.388, 10.644, 15.751], [0.711, 2.992, 23.528], [3.182, 2.808, 18.25], [7.163, 2.985, 19.91], [4.657, 4.74, 23.165], [5.954, 9.989, 23.534], [10.194, 7.526, 15.446], [2.016, 6.587, 19.829], [3.192, 1.241, 21.766], [3.18, 2.625, 16.172], [4.657, 8.239, 23.165], [9.385, 6.923, 13.713], [6.504, 6.34, 15.095], [0.59, 1.042, 19.422], [3.188, 4.745, 21.768], [0.71, 6.49, 23.529], [3.212, 10.109, 17.27], [0.663, 1.246, 21.57], [4.659, 1.239, 23.163], [1.873, 10.409, 15.772], [4.449, 3.046, 19.927], [8.441, 1.239, 21.776], [5.668, 5.192, 16.357], [3.512, 2.992, 23.579], [3.512, 6.494, 23.584], [2.97, 6.747, 17.542], [5.794, 8.039, 19.312], [8.977, 2.452, 12.68], [4.154, 3.238, 11.695], [10.053, 6.694, 19.325], [9.765, 1.198, 17.808], [8.018, 5.254, 14.19], [9.472, 9.18, 16.677], [10.467, 9.249, 14.302], [7.082, 6.312, 19.963], [8.514, 3.021, 17.025], [5.456, 1.934, 16.077], [4.922, 6.079, 18.428], [2.985, 1.058, 14.324], [1.947, 4.441, 15.474], [8.901, 1.514, 15.228], [9.669, 8.626, 12.306], [2.387, 5.198, 11.138], [1.934, 1.179, 18.034], [4.249, 8.544, 17.955]]}, "notes_on_the_results": {"known_limit": "Where our DFT code holds a lanthanide's 4f shell in the core, it uses pslibrary's PAW files with an added f projector. That projector was set by agreement with VASP, so a repeat in VASP isn't wholly independent. "}, "run_times": ["melt and quench of 2 cells with the learned potential PET-MAD, 64 runs (164 atoms): 2,358 to 5,002 s each on 4 vCPUs (AMD EPYC, Intel Xeon).", "r²SCAN relaxation in our DFT code, 128 runs (164 atoms): 153 to 1,364 s each on 16 vCPUs (AMD EPYC, Intel Xeon).", "HSE06 single point in our DFT code, 4 runs (164 atoms): 832 to 1,126 s each on 16 vCPUs (AMD EPYC, Intel Xeon)."]}